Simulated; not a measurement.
{"formula": "Ru2ZrSn", "space_group": "Fm-3m", "property": "lattice thermal conductivity", "of": {"temperature_K": 600}, "method": {"name": "the phonons' Boltzmann equation with three-phonon, four-phonon and isotope scattering but none by electrons, and wave-like tunnelling between branches, on forces from r²SCAN", "program": "The DFT code, phono3py 4.13 and FourPhonon 1.3, with our own scripts for the force constants", "known_error": "In our test of r²SCAN near 300 K on 44 crystals that are bonded in three dimensions, it lay typically 13% above single crystals' measured values and 50% above polycrystals', and one in ten was off by a factor of 2. None of those was a metal or a magnet, or held hydrogen."}, "notes": ["The conductivity is a mean over directions, for the perfect lattice as it is at 0 K, whether or not that survives to this temperature.", "The force constants were fitted to the forces in 72 randomly displaced supercells, without the long-range forces of Born charges, which need a gap.", "In r²SCAN the crystal has no gap, or one of under 0.1 eV. Heat that electrons carry, which is most of a good metal's, is left out, and so is their scattering of phonons. In our test, InAs, InSb and black phosphorus, whose calculated gaps are under 0.1 eV, came within 13% of their measured conductivities. Cu, TiC and θ-TaN came within 15% of the lattice's part in published calculations that have that scattering, but W was 4 times as high. Al was about 2 to 3.5 times as high as published even without it. TiN, HfN, TaC and NbC, which were checked for their high values, were 4 to 9 times as high as published lattice parts.", "The strongest bonds set the cubic forces' share, which says little of a loosely held atom.", "The carriers' medians are weighted by the heat that each mode carries, and that of the free path needn't be the product of the other two. These medians follow whichever modes still carry the heat, so more scattering can raise them.", "Branches are counted from the lowest at each wavevector.", "The phonons' mesh has 3,375 wavevectors, and a listed mode's share of the heat is that of all its equivalent wavevectors together. The modes nearest Γ also stand for the longer waves that the mesh misses, so their shares, and those of the lowest frequencies, depend on the mesh. The four-phonon rates are sampled at random, so the lifetime and share of a mode that is scattered mostly that way can be far off.", "Tunnelling between branches is in the conductivity, and is left out of the shares of the heat and of the medians.", "The grains' walls are taken to scatter every phonon.", "The crystal is taken as perfectly ordered, and any mixing of its elements on one kind of site, as in a solid solution, would usually lower the conductivity, and greatly if their masses differ widely.", "The heat capacity and the diffusivity too are the vibrations' alone.", "The supercells' electrons are smeared by 0.2 eV, which weakens any anomaly that comes from the Fermi surface.", "Wavevectors q are in the reciprocal axes of the conventional cell.", "The values leave out spin–orbit coupling."], "caution": "The crystal's structure or ground state is in some doubt; see the notes after the results.", "values": {"conductivity_W_per_m_K": 14, "isotopically_pure_conductivity_W_per_m_K": 16, "conductivity_in_100_nm_grains_W_per_m_K": 11, "frequency_below_which_heat_is_carried_in_100_nm_grains_cm-1": {"50%": 136, "90%": 197}, "percent_of_heat_by_the_lowest_three_branches_in_100_nm_grains": 54, "lattice_thermal_diffusivity_mm2_per_s": 5.6, "isochoric_heat_capacity_MJ_per_m3_K": 2.45, "heat_carriers": {"median_free_path_nm": 17, "median_speed_km_per_s": 2.3, "median_lifetime_ps": 8.0, "percent_of_heat_capacity_that_carries_half_the_heat": 8.8}, "frequency_below_which_heat_is_carried_cm-1": {"50%": 124, "90%": 193}, "percent_of_heat_by_frequency_cm-1": {"0 to 25": 4, "25 to 50": 8, "50 to 75": 9, "75 to 100": 12, "100 to 125": 19, "125 to 150": 13, "150 to 175": 17, "175 to 200": 12, "200 to 225": 4, "over 225": 3}, "percent_of_heat_by_branch": {"1": 18, "2": 17, "3": 24, "4": 11, "5": 6, "6": 5, "7 to 12": 18}, "modes_that_carry_the_most_heat": [{"branch": 3, "at": "q = (1/15, 1/15, 1/15)", "equivalent_wavevectors": 8, "frequency_cm-1": 35, "speed_km_per_s": 5.8, "lifetime_ps": 31, "percent_of_heat": 2.0}, {"branch": 3, "at": "q = (1/5, 1/15, 1/15)", "equivalent_wavevectors": 24, "frequency_cm-1": 66, "speed_km_per_s": 5.5, "lifetime_ps": 14, "percent_of_heat": 1.8}, {"branch": 3, "at": "q = (1/3, 1/5, 1/15)", "equivalent_wavevectors": 48, "frequency_cm-1": 112, "speed_km_per_s": 4.8, "lifetime_ps": 10, "percent_of_heat": 1.8}, {"branch": 3, "at": "q = (2/15, 0, 0)", "equivalent_wavevectors": 6, "frequency_cm-1": 40, "speed_km_per_s": 5.7, "lifetime_ps": 37, "percent_of_heat": 1.6}, {"branch": 1, "at": "q = (1/15, 1/15, 1/15)", "equivalent_wavevectors": 8, "frequency_cm-1": 20, "speed_km_per_s": 3.2, "lifetime_ps": 63, "percent_of_heat": 1.3}, {"branch": 2, "at": "q = (1/15, 1/15, 1/15)", "equivalent_wavevectors": 8, "frequency_cm-1": 20, "speed_km_per_s": 3.2, "lifetime_ps": 63, "percent_of_heat": 1.3}, {"branch": 3, "at": "q = (2/15, 2/15, 0)", "equivalent_wavevectors": 12, "frequency_cm-1": 57, "speed_km_per_s": 5.6, "lifetime_ps": 15, "percent_of_heat": 1.1}, {"branch": 3, "at": "q = (4/15, 2/15, 0)", "equivalent_wavevectors": 24, "frequency_cm-1": 87, "speed_km_per_s": 5.2, "lifetime_ps": 9.2, "percent_of_heat": 1.0}], "heat_capacity_weighted_anharmonic_linewidth_percent_of_frequency": 0.5, "cubic_forces_at_classical_thermal_displacements_percent_of_harmonic": 15, "four_phonon_percent_of_heat_carrying_phonons_scattering": 19, "tunnelling_percent_of_conductivity": 2}, "structure": {"cell": {"a": 6.434}, "sites": [["Ru", "8c", 0.25, 0.25, 0.25], ["Zr", "4a", 0, 0, 0], ["Sn", "4b", 0.5, 0.5, 0.5]], "relaxed_in": "r²SCAN", "starting_structure": "a calculated one from the Open Quantum Materials Database"}, "ground_state": {"method": "r²SCAN", "program": "dft", "energy_above_hull_meV_per_atom": 0, "magnetic_order": "none"}, "notes_on_the_results": {"notes": ["The conductivity would be 31% higher without four-phonon scattering, and 3% lower in the relaxation-time approximation.", "Our own correction for the longest sound waves, which phono3py's mesh samples poorly, gives 4% of the conductivity.", "By the fitted force constants, the lowest optical mode at Γ is 186 cm⁻¹, with 71% of its kinetic energy on Sn and 23% on Ru; and the lowest mode of the waves that double the cell, at L, is 127 cm⁻¹, moving the atoms mostly across the wavevector, with 65% of its kinetic energy on Sn and 35% on Ru. A mode can be low because its atoms are heavy, so these shares needn't show which atom is held most loosely.", "A separate calculation of its harmonic spectrum, by frozen waves, found no imaginary mode at its own wavevectors.", "The remaining notes are on the crystal's structure and ground state.", "The ground state's bands, in r²SCAN, touch or overlap only slightly, and that functional can close a real gap.", "Spin–orbit coupling takes the ground state's density of states at the Fermi level from 0.02 to 0.07 per eV per atom."]}, "run_times": {"this_property": ["Drawing of randomly displaced supercells: 1 s on 4 vCPUs (AMD EPYC).", "r²SCAN single point, 70 runs: from 10 s (20 atoms, 48 k-points) to 47 s (32 atoms, 90 k-points) on 16 vCPUs, summing to 24 min.", "r²SCAN single point, 6 runs (16 atoms): from 25 s (4×4×4 k-mesh) to 30 s (72 k-points) on 4 vCPUs (AMD EPYC), summing to 2.7 min.", "phono3py and FourPhonon, phonon Boltzmann transport with three-phonon scattering and randomly sampled four-phonon processes, after a fit of force constants to given forces (4 atoms, 3,375 three-phonon q-points): 1.8 min on 16 vCPUs (AMD EPYC).", "Together these used 7.0 vCPU-hours."]}}